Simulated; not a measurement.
{"formula": "RbLiCN2", "space_group": "P2/c", "property": "effective masses", "method": {"name": "r²SCAN without spin–orbit coupling or phonons, as the bare bands' conductivity masses, averaged over each edge's carriers at 300 K", "program": "The DFT code and BoltzTraP2 26.3.1", "known_error": "In our tests against HSE06 with spin–orbit coupling, r²SCAN's mean masses were 8% off for the electrons of 12 semiconductors and 13% off for the holes of nine, which were mostly too light."}, "notes": ["A carrier's mass is the harmonic mean over directions.", "The distance to the next band is the least at one k-point, among the states within 0.1 eV of the edge.", "Coordinates of k are in the reciprocal axes of the conventional cell.", "The remaining notes are on the crystal's structure and ground state.", "The gap in r²SCAN is typically 20 to 30% too narrow, by our tests."], "caution": "Some of these results are doubtful; see the notes after them.", "structure": {"cell": {"a": 5.859, "b": 4.453, "c": 5.943, "beta": 107.92}, "sites": [["Rb", "2e", 0, 0.2381, 0.25], ["Li", "2f", 0.5, 0.9879, 0.25], ["C", "2b", 0.5, 0.5, 0], ["N", "4g", 0.3582, 0.287, 0.9604]], "relaxed_in": "r²SCAN", "starting_structure": "a calculated one from the Alexandria database"}, "values": {"electron_mass_mₑ": 0.87, "electron_masses_by_direction_mₑ": {"normal to the ab plane": 0.69, "along b": 0.9, "along a": 1.1}, "electron_density_of_states_mass_mₑ": 1.1, "effective_density_of_conduction_states_at_300_K_per_cm3": 2.9e+19, "conduction_bottom_at": "zone-boundary point k = (0.5, 0, 0)", "distance_to_the_next_conduction_band_eV": 0.2, "hole_mass_mₑ": 1.7, "hole_masses_by_direction_mₑ": {"along b": 0.66, "at 5° from c": 4.2, "at 5° from the normal to the bc plane": 28}, "hole_density_of_states_mass_mₑ": 3.4, "effective_density_of_valence_states_at_300_K_per_cm3": 1.6e+20, "valence_top_at": "zone-boundary point k = (0, 0.5, 0)", "distance_to_the_next_valence_band_eV": 0.22}, "ground_state": {"method": "r²SCAN", "program": "dft", "energy_above_hull_meV_per_atom": 47, "magnetic_order": "none"}, "notes_on_the_results": {"notes": ["HSE06 puts the conduction bottom at Γ, so the electrons' masses may differ from these."]}, "run_times": {"this_property": ["r²SCAN single point with band energies (10 atoms, 60 k-points, bands at 108 k-points): 17 s on 4 vCPUs (Intel Xeon).", "r²SCAN single point with band energies, 4 runs (10 atoms, 60 k-points): from 6 s (bands at 255 k-points) to 11 s (bands at 320 k-points) on 16 vCPUs (Intel Xeon), summing to 34 s.", "BoltzTraP2, band interpolation and Boltzmann transport (10 atoms, 4 bands, 611 irreducible k-points): 8 s on 4 vCPUs (AMD EPYC).", "Together these used 11 vCPU-minutes."]}}